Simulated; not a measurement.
{"formula": "FeAlAm3S7", "space_group": "P6_3", "property": "relaxed structure and formation energy", "method": {"name": "r²SCAN", "program": "dft", "known_error": "On compounds of Pa to Cm in our tests, with or without rVV10, it missed over 50 measured formation enthalpies by 0.07 to 0.08 eV per atom and 147 volumes by 2.2% on average."}, "notes": ["DFT took every step of the relaxation. No distortion of lower symmetry was looked for, except any that an order of spins or orbitals brings, so the crystal may be unstable against one.", "The values with spin–orbit coupling rest on a further run, with no atom moved and the spins started along c. All the others leave it out. With Pa to Cm we haven't tested the coupling's effect on the formation energy against measurement, and it can differ much between functionals and between programs.", "The hull is built from a list of measured and predicted phases of these elements, in the same method. Most of those were relaxed by a learned potential and then loosely by DFT, which in a few left the potential's cell as it was.", "In our tests the cohesive energies of 22 transition metals missed by 0.4 eV per atom on average, and a compound carries its elements' errors in proportion.", "In our tests the cohesive energies of Th to Cm missed by up to 1 eV per atom.", "The density takes Am's mass number as 243.", "The states at the Fermi level are averaged over about 0.1 eV.", "A label such as S1 counts that element's sites, in the structure's order.", "Our list of phases has no other structure of this formula, so none was compared.", "Nearly all the compounds of Am from which the hull is built are copies of like elements' compounds, so a missing competing phase is likelier than usual.", "A partly filled 5f shell has several states in r²SCAN, and a calculation can end in one that is up to 0.1 eV per atom above the lowest, with another gap and another ranking of the magnetic orders. In our tests against measurement, r²SCAN bound trivalent americium too weakly, by about 0.8 eV for each Am atom, and tetravalent by 0.4. So it can make americium divalent where it really isn't.", "The moments on americium are the spins alone, without the orbital moment. In trivalent americium, the usual kind, the orbital moment cancels the spin, so americium may really have no moment.", "Americium has no stable isotope, so this crystal is radioactive.", "r²SCAN puts the filled 5f levels of americium too high and the empty ones too low, which can close a gap, and then makes its magnetic order unreliable.", "Without a U, r²SCAN can turn an insulating sulfide or selenide with moments into a metal, as r²SCAN did GaV₄S₈ in our tests, though most such metals had no gap in HSE06 either.", "r²SCAN can give a metal moments that are too large, or that the real one lacks, and can choose the wrong order."], "caution": "Some of these results are doubtful; see the notes after them.", "structure": {"cell": {"a": 9.887, "c": 6.173}, "sites": [["Fe", "2a", 0, 0, 0], ["Al", "2b", "1/3", "2/3", 0.1107], ["Am", "6c", 0.1433, 0.3795, 0.6842], ["S", "2b", "1/3", "2/3", 0.4713], ["S", "6c", 0.0966, 0.5786, 0.963], ["S", "6c", 0.0928, 0.2288, 0.2701]], "relaxed_in": "r²SCAN", "before_relaxation": {"source": "a guess, made by putting other elements into another crystal's structure, with its cell estimated from like compounds, by learned potentials and a fit to DFT's volumes", "space_group": "P6_3", "cell": {"a": 9.771, "c": 6.211}, "sites": [["Fe", "2a", 0, 0, 0], ["Al", "2b", "1/3", "2/3", 0.0989], ["Am", "6c", 0.1493, 0.3763, 0.6737], ["S", "2b", "1/3", "2/3", 0.4587], ["S", "6c", 0.0939, 0.5746, 0.9473], ["S", "6c", 0.095, 0.2304, 0.2623]]}}, "values": {"formation_energy_eV_per_atom": -1.614, "energy_above_hull_meV_per_atom": 12, "cohesive_energy_eV_per_atom": 4.6, "band_gap_eV": 0.0, "states_at_fermi_level_per_eV_per_atom": 0.63, "unenhanced_sommerfeld_coefficient_mJ_per_K2_per_mol_of_atoms": 1.49, "density_g_per_cm3": 6.59, "volume_Å3_per_atom": 21.78, "magnetic_order": "ferrimagnetic", "kind_of_order_is_decided_in_this_method": true, "net_moment_μB_per_formula_unit": 14.0, "formation_energy_with_spin_orbit_eV_per_atom": -1.642, "band_gap_with_spin_orbit_eV": 0.0, "states_at_fermi_level_with_spin_orbit_per_eV_per_atom": 0.82, "dimensions_of_bonding": 3, "is_polar": true, "nearest_neighbours_Å": {"Al–S": 2.23, "Fe–S": 2.43, "Am–S": 2.82}, "neighbours": {"Fe": "6 S (3 at 2.43 and 3 at 2.58 Å) [FeS₆ octahedron, angles 83 to 94°]", "Al": "4 S (1 at 2.23 and 3 at 2.24 Å) [AlS₄ tetrahedron, angles 105 to 114°]", "Am": "7 S at 2.82 to 2.97 Å", "S1": "1 Al at 2.23 Å and 3 Am at 2.83 Å", "S2": "1 Al at 2.24 Å and 3 Am (1 at 2.82 and 2 at 2.94 Å)", "S3": "2 Fe at 2.43 and 2.58 Å (76° apart) and 3 Am (1 at 2.85, 1 at 2.87 and 1 at 2.97 Å)"}, "shortest_distances_of_other_pairs_Å": {"Fe–Fe": 3.09, "Fe–Am": 3.47, "Al–Am": 3.63}, "lowest_mixture_of_other_formulas": [{"formula": "Am3S4", "space_group": "I-43d", "share_of_atoms": 0.583, "formation_energy_eV_per_atom": -2.149, "structure_is_by_analogy": true}, {"formula": "Al2S3", "space_group": "I4_1/amd", "share_of_atoms": 0.208, "formation_energy_eV_per_atom": -1.244, "structure_is_from": "the Materials Project"}, {"formula": "Fe4S5", "space_group": "P4/n", "share_of_atoms": 0.125, "formation_energy_eV_per_atom": -0.563, "structure_is_from": "Alexandria"}, {"formula": "FeS2", "space_group": "Pnnm", "share_of_atoms": 0.083, "formation_energy_eV_per_atom": -0.518, "structure_is_from": "the Materials Project"}], "energy_above_that_mixture_meV_per_atom": 12}, "notes_on_the_results": {"notes": ["Through its 6 S, Fe shares faces with 2 Fe and 3 Am, edges with 3 Am, and corners with 3 Am. Through its 4 S, Al shares edges with 3 Am, and corners with 6 Am. Through its 7 S, Am shares a face with 1 Fe, edges with 1 Fe, 1 Al and 4 Am, and corners with 1 Fe, 2 Al and 6 Am.", "The formation energy is relative to ferromagnetic bcc Fe, fcc Al, distorted double hcp Am (antiferromagnetic in r²SCAN, unlike the real metal) and orthorhombic S₈.", "The FeS₂ in the mixture lies 11 meV per atom below its usual form, which is in space group Pa-3 (COD 7700358).", "The relaxed crystal is itself among the listed phases, one built by analogy with a form of Sm₃FeAlS₇.", "Spin–orbit coupling's change in the states at the Fermi level is so large that it may come from a sharp peak in the density of states, and is then unreliable."]}, "run_times": {"relaxation_and_ground_state": ["r²SCAN single point, 2 runs (24 atoms, 36 k-points, spin-polarised): 4.9 min and 6.3 min (light settings) on 4 vCPUs (Intel Xeon).", "r²SCAN single point, 33 runs (spin-polarised): from 75 s to 11 min (both of those: 24 atoms, 96 k-points, light settings) on 16 vCPUs (Intel Xeon), summing to 3.0 h.", "r²SCAN single point, 5 runs (24 atoms, 96 k-points, spin-polarised, light settings): 3.2 to 20 min each on 32 vCPUs, summing to 51 min.", "r²SCAN relaxation, 2 runs (24 atoms, 96 k-points, spin-polarised): 13 min (8 steps) and 14 min (10 steps) on 16 vCPUs (Intel Xeon).", "r²SCAN single point, with its SCF unconverged (24 atoms, 96 k-points, spin-polarised, light settings): 15 min on 16 vCPUs (Intel Xeon).", "r²SCAN single point with band energies, 4 runs (24 atoms, 200 k-points, spin-polarised): from 2.5 min (bands at 14 k-points) to 6.2 min (bands at 86 k-points) on 16 vCPUs (Intel Xeon), summing to 19 min.", "r²SCAN single point with density of states (24 atoms, 45 k-points, 360-point k-mesh for the density of states, spin-polarised): 2.3 min on 16 vCPUs (Intel Xeon).", "r²SCAN+SOC single point with density of states (24 atoms, 45 k-points, 360-point k-mesh for the density of states): 32 min on 16 vCPUs (Intel Xeon).", "Together these used 101 vCPU-hours."]}}